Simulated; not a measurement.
{"formula": "Hg(ClO3)(OH)", "space_group": "Pbcm", "property": "electronic permittivity and Born charges", "method": {"name": "HSE06 perturbation theory, with the ions held, on the structure from r²SCAN+rVV10", "program": "dft", "known_error": "In our tests of HSE06 on 19 crystals without moments, the electronic permittivity was typically 2% from the measured one, and at worst 35% too low, but no tested crystal was molecular or hydrogen-bonded."}, "notes": ["The indices and the reflectance, at normal incidence, hold well below the gap and above the vibrations, and the polarisability is by Clausius and Mossotti's relation. A single permittivity is a mean over directions, and the single index and the reflectance follow from the mean electronic permittivity. The principal indices are listed lowest first, and the birefringence is their spread.", "Tensors have x along a and y in the plane of a and b, and a Born tensor is that of the atom at its site's listed position, with a row for each direction of the field. An element's sites are numbered in the structure's order.", "The structure's stability wasn't tested in HSE06.", "The values leave out spin–orbit coupling.", "The remaining notes are on the crystal's structure and ground state.", "The gap in r²SCAN+rVV10 is typically 20 to 30% too narrow, by our tests."], "values": {"electronic_permittivity": 2.92, "refractive_index": 1.71, "principal_refractive_indices": [1.634, 1.677, 1.81], "birefringence": 0.176, "reflectance_below_the_gap": 0.068, "electronic_polarisability_Å3_per_formula_unit": 8.74, "electronic_permittivity_tensor": [[2.81, 0, 0], [0, 2.67, 0], [0, 0, 3.28]], "born_charges_e": [{"site": "Hg", "mean": 2.26, "tensor": [[2.08, 0, 0], [0, 1.91, -0.14], [0, -0.3, 2.8]]}, {"site": "H", "mean": 0.67, "tensor": [[0.6, -0.44, 0], [-0.57, 1.34, 0], [0, 0, 0.07]]}, {"site": "Cl", "mean": 2.44, "tensor": [[2.53, -0.57, 0], [-0.67, 1.44, 0], [0, 0, 3.36]]}, {"site": "O1", "mean": -1.38, "tensor": [[-0.87, -0.24, 0], [-0.33, -1.53, 0], [0, 0, -1.75]]}, {"site": "O2", "mean": -1.42, "tensor": [[-2.12, 0.04, 0], [0.68, -1.22, 0], [0, 0, -0.92]]}, {"site": "O3", "mean": -1.29, "tensor": [[-1.11, 0.36, -0.43], [0.1, -0.97, 0.38], [-0.15, 0.88, -1.78]]}]}, "structure": {"cell": {"a": 4.641, "b": 11.287, "c": 7.166}, "sites": [["Hg", "4c", 0.0648, 0.25, 0], ["H", "4d", 0.0403, 0.5884, 0.25], ["Cl", "4d", 0.4965, 0.4412, 0.25], ["O", "4d", 0.0801, 0.1605, 0.25], ["O", "4d", 0.1701, 0.4468, 0.25], ["O", "8e", 0.4278, 0.6299, 0.5817]], "relaxed_in": "r²SCAN+rVV10", "starting_structure": "a measured one from the Crystallography Open Database"}, "ground_state": {"method": "r²SCAN+rVV10", "program": "dft", "energy_above_hull_meV_per_atom": 131, "magnetic_order": "none"}, "run_times": {"this_property": ["HSE06 single point (28 atoms, 8 k-points): 14 s on 16 vCPUs (Intel Xeon).", "HSE06 DFPT permittivity and Born charges with their ground state (28 atoms, 8 k-points, further k-points of its own for the field's response): 2.1 min on 16 vCPUs (Intel Xeon).", "Together these used 37 vCPU-minutes."]}}